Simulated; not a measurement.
{"formula": "Lu3O4Br", "space_group": "Cmcm", "property": "refractive index and optical absorption", "method": {"name": "r²SCAN by independent particles, moved to HSE06's gap, without excitons, local fields, phonons or spin–orbit coupling", "program": "dft", "known_error": "In our tests on 54 crystals with direct gaps over 1.2 eV, it missed the refractive index measured below the gap by 3% on average, while Abbe numbers were about a quarter too high, and absorption near the edge was often only half the measured."}, "notes": ["r²SCAN puts lutetium's filled 4f level too high, so it may form the valence top here or mix into it, where a real crystal's doesn't.", "The remaining notes are on the crystal's structure and ground state.", "The gap in r²SCAN is typically 20 to 30% too narrow, by our tests."], "caution": "Some of these results are doubtful; see the notes after them.", "values": {"refractive_index_at_long_wavelengths": 1.96, "electronic_permittivity": 3.83, "refractive_index_at_589_nm": 1.99, "refractive_index_at_589_nm_by_polarisation": {"along a": 2.0, "along b": 1.98, "along c": 1.99}, "birefringence_at_long_wavelengths": 0.014, "birefringence_at_589_nm": 0.016, "abbe_number": 45, "onset_of_direct_absorption_at_1_per_μm_eV": 5.96, "onset_above_band_gap_eV": 0.24, "onset_of_direct_absorption_at_10_per_μm_eV": 6.6, "direct_absorption_at_589_nm_per_μm": 0, "efficiency_of_an_ideal_solar_cell_0.5_μm_thick_by_direct_absorption_percent": 0.0}, "structure": {"cell": {"a": 3.989, "b": 11.442, "c": 11.357}, "sites": [["Lu", "4c", 0, 0.3821, 0.25], ["Lu", "8f", 0, 0.3127, 0.6035], ["O", "4c", 0, 0.5671, 0.25], ["O", "4c", 0, 0.8113, 0.25], ["O", "8f", 0, 0.2706, 0.0899], ["Br", "4a", 0, 0, 0]], "relaxed_in": "r²SCAN", "starting_structure": "a guess, made by putting other elements into another crystal's structure, and relaxing or resizing it with learned potentials"}, "ground_state": {"method": "r²SCAN", "program": "dft", "energy_above_hull_meV_per_atom": 10, "magnetic_order": "none"}, "notes_on_the_results": {"notes": ["Every transition is moved up by 0.96 eV, which makes the least direct gap 5.72 eV, as in HSE06. That is also its band gap.", "The transition across r²SCAN's least direct gap, at Γ, is weak: its Kane energy 2|p|²/m is 0.13 eV, as a mean over polarisations (0.40 along a, 0.00 along b and 0.00 along c). The first transition at that point whose mean Kane energy is 1 eV or more lies 0.12 eV higher.", "Some polarisation reaches 1 per μm at 5.86 eV, and at 6.13 eV all of them do, a spread of 0.27 eV. By axis, it is first reached at 6.11 eV along a, 6.13 eV along b and 5.86 eV along c.", "Up to 13 eV, the mean ε₂, smoothed by 0.1 eV, has peaks of 6.4 at 8.0 eV and 6.3 at 9.7 eV.", "Spin–orbit coupling, which is left out, narrows the band gap by 0.10 eV, and may move the onsets by as much.", "The onsets share the error of HSE06's gap. In our tests on crystals other than halides to which it gave 4 to 6 eV, HSE06 missed 14 measured band gaps by 0.4 eV on average, nearly always too narrow, and 28 edges of absorption by as much, either way."]}, "run_times": {"this_property": ["HSE06 single point with band energies (16 atoms, 24 k-points, bands at 4 k-points): 32 s on 16 vCPUs (Intel Xeon).", "r²SCAN single point with independent-particle optics (16 atoms, 80 k-points, 40-point k-mesh for the optics, 190 bands, k·p interpolation between the k-points): 3.4 min on 4 vCPUs (Intel Xeon).", "r²SCAN single point with independent-particle optics (16 atoms, 80 k-points, 1 k-point for the optics, 63 empty bands): 51 s on 4 vCPUs (Intel Xeon).", "Together these used 26 vCPU-minutes."]}}